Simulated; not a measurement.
{"formula": "Sr2CaWO6", "space_group": "P2_1/c", "property": "relaxed structure and ground state", "method": {"name": "r²SCAN0", "program": "dft", "in_general": "The crystal is relaxed with density functional theory in a plane-wave PAW code, using r²SCAN0, a hybrid of r²SCAN with a quarter of exact exchange, with spin. DFT starts from a learned potential's guess (PET-MAD or PET-OMat) where that lies near the starting structure, and from the starting structure too where the guess goes far. A few collinear magnetic orders are tried wherever a moment survives, and the relaxation keeps the starting symmetry unless such an order lowers it. All this is at 0 K, for perfectly ordered crystals, without zero-point energy, spin–orbit coupling, a Hubbard U or long-range dispersion forces. Here r²SCAN relaxes each crystal first and searches its magnetic orders. r²SCAN0 then relaxes it again on a coarser k-mesh, and its energy is corrected to the usual mesh by the change that r²SCAN shows between the two. In HSE06, where we tested it, that leaves an error of about 2 meV per atom in an insulator, and up to 20 in a metal. Where both functionals give a crystal no moments and a gap of over 0.15 eV, and r²SCAN shows that the coarser mesh displaces its structure, that is corrected in the same way."}, "structure": {"cell": {"a": 5.735, "b": 5.844, "c": 9.982, "beta": 125.23}, "sites": [["Sr", "4e", 0.2395, 0.0418, 0.7487], ["Ca", "2a", 0, 0, 0], ["W", "2d", 0.5, 0, 0.5], ["O", "4e", 0.1936, 0.1872, 0.4606], ["O", "4e", 0.2699, 0.7336, 0.453], ["O", "4e", 0.3554, 0.0268, 0.274]], "relaxed_in": "r²SCAN0", "starting_structure": "a measured one from the Crystallography Open Database", "before_relaxation": {"space_group": "P2_1/c", "cell": {"a": 5.8, "b": 5.813, "c": 10.047, "beta": 125.23}, "sites": [["Sr", "4e", 0.2488, 0.0358, 0.7498], ["Ca", "2a", 0, 0, 0], ["W", "2d", 0.5, 0, 0.5], ["O", "4e", 0.181, 0.169, 0.458], ["O", "4e", 0.299, 0.717, 0.46], ["O", "4e", 0.355, 0.018, 0.276]]}}, "values": {"volume_Å3_per_atom": 13.66, "density_g_per_cm3": 6.02, "formation_energy_eV_per_atom": -3.027, "band_gap_eV": 5.79, "least_direct_gap_eV": 5.83, "magnetic_order": "none"}, "measured": ["Measured at 293 K: a = 5.800 Å, b = 5.813 Å, c = 10.047 Å and β = 125.23° (Madariaga et al., Acta Crystallographica B, 2010; COD 2104688). The relaxed volume is 1.2% smaller. In the measured cell, the relaxed fractional coordinates put every atom within 0.17 Å of its measured place."], "notes_on_the_results": {"notes": ["Relaxed Sr₂CaWO₆: space group P2_1/c, 20 atoms in the primitive cell, 13.66 Å³ per atom, 6.02 g/cm³", "Neighbours: Sr has 8 O at 2.49 to 2.89 Å [2 more O at 3.31 to 3.37 Å]. Ca has 6 O (4 at 2.29 and 2 at 2.31 Å) [CaO₆ octahedron]. W has 6 O (4 at 1.91 and 2 at 1.92 Å) [WO₆ octahedron]. O1 has 1 W at 1.91 Å, 1 Ca at 2.29 Å and 3 Sr (1 at 2.52, 1 at 2.77 and 1 at 2.86 Å). O2 has 1 W at 1.92 Å, 1 Ca at 2.31 Å and 3 Sr (1 at 2.52, 1 at 2.74 and 1 at 2.89 Å). O3 has 1 W at 1.91 Å, 1 Ca at 2.29 Å and 2 Sr at 2.49 and 2.58 Å. The shortest Sr–Ca distance is 3.36 Å and Sr–W 3.37 Å.", "DFT ends in this structure both from the starting structure and from a learned potential's guess. Those two relaxations were in r²SCAN, from whose result r²SCAN0 went on.", "Formation energy: −3.027 eV per atom, from fcc Sr (space group Fm-3m, ferromagnetic in the lowest state that our search found in r²SCAN0, unlike the real metal), fcc Ca (space group Fm-3m), bcc W (space group Im-3m) and O₂ molecules.", "Magnetism: no moments.", "r²SCAN had relaxed the crystal to 13.86 Å³ per atom.", "Band gap (r²SCAN0): 5.79 eV, indirect, from a point near k = (0.02, 0.34, 0.19) to Γ. The least direct gap is 5.83 eV, at Γ. On this structure r²SCAN's gap is 3.69 eV, and its least direct gap is 3.73 eV. Here k is in the reciprocal axes of the conventional cell."]}, "run_times": {"this_calculation": ["r²SCAN single point, 4 runs (20 atoms): from 5 s (12 k-points) to 31 s (150 k-points) on 4 vCPUs, summing to 61 s.", "r²SCAN single point (20 atoms, 150 k-points): 9 s on 16 vCPUs (AMD EPYC).", "r²SCAN relaxation, 2 runs (20 atoms, 4 steps): 9 s (24 k-points) and 16 s (36 k-points) on 4 vCPUs.", "r²SCAN0 relaxation (20 atoms, 12 k-points, 5 steps): 20 s on 16 vCPUs (AMD EPYC).", "r²SCAN single point with band energies, 2 runs (20 atoms, 36 k-points): 8 s (bands at 97 k-points) and 19 s (bands at 62 k-points) on 16 vCPUs (AMD EPYC).", "r²SCAN0 single point with band energies (20 atoms, 24 k-points, bands at 5 k-points): 21 s on 16 vCPUs (AMD EPYC).", "Together these used 26 vCPU-minutes."]}}